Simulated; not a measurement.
{"formula": "BeSe", "space_group": "P6_3/mmc", "property": "surface energy and band edges", "of": {"face": "(1 1 -2 0)", "termination": "BeSe, with BeSe at 1.76 Å beneath it as cut"}, "method": {"name": "r²SCAN on a slab", "program": "dft"}, "notes": ["The cut breaks 23.7 Be–Se (2.46 Å) bonds per nm², for the two new faces together.", "The slab is bare and stoichiometric. A learned potential (PET-OMat) chose its cut and starting positions, from which r²SCAN relaxed it, with its middle held."], "caution": "Some of these results are doubtful; see the notes after them.", "values": {"surface_energy_J_per_m2": null, "ionisation_energy_eV": null, "electron_affinity_eV": null}, "structure": {"cell": {"a": 3.514, "c": 5.549}, "sites": [["Be", "2a", 0, 0, 0], ["Se", "2c", "1/3", "2/3", 0.25]], "relaxed_in": "r²SCAN", "starting_structure": "a calculated one from the Open Quantum Materials Database", "slab": {"atoms": 40, "thickness_A": 17.6, "surface_cell": {"a": 5.55, "b": 6.09, "gamma": 90.0}}}, "ground_state": {"method": "r²SCAN", "program": "dft", "energy_above_hull_meV_per_atom": 565, "magnetic_order": "none"}, "notes_on_the_results": {"notes": ["More than 3.5 Å below the face, neighbouring atoms move 0.7 Å against each other as the slab relaxes, so it may no longer be a piece of this crystal. The relaxed slab lies lower in energy than the crystal. So its figures are unreliable, and none is given as a value.", "The remaining notes are on the crystal's structure and ground state.", "The crystal lies 565 meV per atom above another structure of this formula, one from the Materials Project in space group F-43m.", "At its size, the gap in r²SCAN is typically 20 to 40% too narrow, by our tests, and can be under half the real one."], "on_the_method": {"known_error": "None applies, since it gives no value."}}, "run_times": {"this_property": ["The learned potential PET-OMat, first guess at the structure, which DFT may not use (4 atoms): 10 s on 4 vCPUs (AMD EPYC).", "The learned potential PET-OMat, screening and relaxations of candidate slabs, 3 runs (at most 128 atoms): from 84 s (1 face) to 3.3 min (13 faces) on 16 vCPUs, summing to 6.1 min.", "r²SCAN relaxation in a fixed cell, 4 runs (cell with vacuum): from 12 s (20 atoms, 28 k-points, 4 steps) to 45 s (40 atoms, 16 k-points, 16 steps) on 16 vCPUs (AMD EPYC), summing to 89 s.", "r²SCAN single point, 6 runs: from 7 s (4 atoms, 600 k-points) to 30 s (28 atoms, 30 k-points, cell with vacuum) on 4 vCPUs (AMD EPYC), summing to 89 s.", "r²SCAN single point, 5 runs: from 13 s (28 atoms, 48 k-points, cell with vacuum) to 93 s (56 atoms, 60 k-points, cell with vacuum) on 16 vCPUs (AMD EPYC), summing to 3.3 min.", "r²SCAN single point with band energies, 2 runs (cell with vacuum): 23 s (28 atoms, 48 k-points, bands at 37 k-points) and 33 s (40 atoms, 30 k-points, bands at 22 k-points) on 16 vCPUs (AMD EPYC).", "r²SCAN single point with band energies, 2 runs (4 atoms, bands at 1 k-point): 5 s (320 k-points) and 5 s (384 k-points) on 4 vCPUs (AMD EPYC).", "HSE06 single point with band energies (4 atoms, 320 k-points, bands at 2 k-points): 10 s on 16 vCPUs (AMD EPYC).", "HSE06 single point (20 atoms, 15 k-points, cell with vacuum): 19 s on 16 vCPUs (AMD EPYC).", "Together these used 3.4 vCPU-hours.", "These runs were for 3 cuts of its faces together."]}}